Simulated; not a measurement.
{"material": "amorphous Ti₀.₉Ta₀.₁O₂.₀₅ on 4H-SiC", "family": "amorphous insulators on GaN and silicon carbide", "design": {"channel": "4H-SiC", "host": "Ti", "guest": "Ta", "share": 0.1, "nitrogen": 0}, "what": "one periodic stack of amorphous Ti₀.₉Ta₀.₁O₂.₀₅ and 4H-SiC(0001), with two interfaces", "formula": "Ta4Ti31C120H24O84Si120", "method": "Quenched from the melt with the learned potential PET-MAD, and partly relaxed in r²SCAN with the channel's inner planes held. The barriers use this stack's line-up, HSE06 edges for the channel, and dielectric-dependent PBE0 edges for the vibrating glass. The channel is two mirrored halves, whose backs are capped with hydrogen and face each other across a gap.", "check_against_measurements": {"summary": "Barriers for holes were compared with 18 photoemission values from three groups, mostly of simple oxides on GaN. A change of insulator within one group's values was 0.63 eV off, against 1.03 eV for predicting no change, but among the metal oxides alone it was hardly better than predicting no change. Barriers for electrons failed the same check (1.6 eV off, no better than no change), and oxynitrides, the interface's own dipole and the other properties are unchecked.", "properties": {"barrier for holes": {"bar": "missed, with an error in a change of 0.63 eV, where 0.5 was allowed and predicting no change gives 1.03", "least_change_taken_as_resolved": "0.65 eV"}}, "failed": {"barrier for electrons": "an error in a change of 1.63 eV, against a bar of 0.50 and 1.60 for predicting no change"}}, "known_limit": "Against 12 measured cases on GaN and SiC, ten of this method's conduction edges were within about 0.8 eV, as often high as low. MgO's was about 3 eV too low, and that of an oxide of Al and Ti 1.5 eV too high. So a change in the barrier for electrons between insulators was no better than predicting none.", "caveats": ["By our own rule, a cell is partly crystallised if its cations' strongest Bragg peak is over half a perfect crystal's. Glassy ones have 0.15 to 0.4 of it, and some lie between.", "The hybrid's gaps of these glasses can miss those of real films by about 2 eV either way. Silica's is 9.9 eV against a measured 8.9 (Afanas'ev and Stesmans, 2000), and MgO's barriers on GaN are 2.3 eV for holes and 0.1 for electrons, against a measured 1.2 and 2.8 (Supardan and colleagues, 2019)."], "quench_ps": 14.1, "partly_crystallised": false, "strongest_bragg_peak_of_the_cations": 0.288, "barriers_ev": {"electrons": -0.534, "holes": 2.05}, "r2scan_gap_at_one_k_point_ev": 1.595, "largest_force_left_ev_angstrom": 0.084, "structure_from_learned_potential": {"lattice_angstrom": [[9.228, 5.328, 0.0], [-9.228, 5.328, 0.0], [0.0, 0.0, 45.803]], "sites_fractional": [["Si", 0.0025, 0.5051, 0.5976], ["Si", 0.1683, 0.8383, 0.5972], ["Si", 0.003, 0.0058, 0.599], ["Si", 0.165, 0.3337, 0.5997], ["Si", 0.3369, 0.6758, 0.5974], ["Si", 0.333, 0.1665, 0.5986], ["Si", 0.5035, 0.5055, 0.601], ["Si", 0.6707, 0.8382, 0.598], ["Si", 0.5003, 0.0017, 0.5967], ["Si", 0.6661, 0.3333, 0.5983], ["Si", 0.8387, 0.6701, 0.5988], ["Si", 0.8326, 0.1693, 0.5986], ["C", 0.1683, 0.6714, 0.5837], ["C", 0.3343, 0.002, 0.5837], ["C", 0.1685, 0.1704, 0.5847], ["C", 0.3343, 0.5031, 0.5868], ["C", 0.5049, 0.8375, 0.5835], ["C", 0.4999, 0.3368, 0.586], ["C", 0.6696, 0.6693, 0.5858], ["C", 0.8367, 0.005, 0.5849], ["C", 0.6676, 0.1685, 0.5839], ["C", 0.833, 0.501, 0.5846], ["C", 0.0015, 0.8385, 0.5845], ["C", 0.0002, 0.3357, 0.5852], ["Si", 0.1669, 0.6676, 0.543], ["Si", 0.3332, 0.0002, 0.543], ["Si", 0.1668, 0.1672, 0.5436], ["Si", 0.3335, 0.5, 0.5443], ["Si", 0.501, 0.8341, 0.5429], ["Si", 0.4998, 0.3343, 0.5441], ["Si", 0.667, 0.6667, 0.544], ["Si", 0.834, 0.001, 0.5435], ["Si", 0.6671, 0.167, 0.5431], ["Si", 0.833, 0.5, 0.5435], ["Si", 0.0001, 0.8344, 0.5434], ["Si", 0.9999, 0.3334, 0.5437], ["C", 0.1667, 0.5, 0.5297], ["C", 0.3333, 0.8333, 0.5297], ["C", 0.1667, 1.0, 0.5297], ["C", 0.3333, 0.3333, 0.5297], ["C", 0.5, 0.6667, 0.5297], ["C", 0.5, 0.1667, 0.5297], ["C", 0.6667, 0.5, 0.5297], ["C", 0.8333, 0.8333, 0.5297], ["C", 0.6667, 1.0, 0.5297], ["C", 0.8333, 0.3333, 0.5297], ["C", 0.0, 0.6667, 0.5297], ["C", 0.0, 0.1667, 0.5297], ["Si", 0.1667, 0.5, 0.4884], ["Si", 0.3333, 0.8333, 0.4884], ["Si", 0.1667, 1.0, 0.4884], ["Si", 0.3333, 0.3333, 0.4884], ["Si", 0.5, 0.6667, 0.4884], ["Si", 0.5, 0.1667, 0.4884], ["Si", 0.6667, 0.5, 0.4884], ["Si", 0.8333, 0.8333, 0.4884], ["Si", 0.6667, 1.0, 0.4884], ["Si", 0.8333, 0.3333, 0.4884], ["Si", 0.0, 0.6667, 0.4884], ["Si", 0.0, 0.1667, 0.4884], ["C", 0.1667, 0.6667, 0.4746], ["C", 0.3333, 0.0, 0.4746], ["C", 0.1667, 0.1667, 0.4746], ["C", 0.3333, 0.5, 0.4746], ["C", 0.5, 0.8333, 0.4746], ["C", 0.5, 0.3333, 0.4746], ["C", 0.6667, 0.6667, 0.4746], ["C", 0.8333, 0.0, 0.4746], ["C", 0.6667, 0.1667, 0.4746], ["C", 0.8333, 0.5, 0.4746], ["C", 0.0, 0.8333, 0.4746], ["C", 0.0, 0.3333, 0.4746], ["Si", 0.1667, 0.6667, 0.4334], ["Si", 0.3333, 0.0, 0.4334], ["Si", 0.1667, 0.1667, 0.4334], ["Si", 0.3333, 0.5, 0.4334], ["Si", 0.5, 0.8333, 0.4334], ["Si", 0.5, 0.3333, 0.4334], ["Si", 0.6667, 0.6667, 0.4334], ["Si", 0.8333, 0.0, 0.4334], ["Si", 0.6667, 0.1667, 0.4334], ["Si", 0.8333, 0.5, 0.4334], ["Si", 0.0, 0.8333, 0.4334], ["Si", 0.0, 0.3333, 0.4334], ["C", 1.0, 0.5, 0.4198], ["C", 0.1667, 0.8333, 0.4198], ["C", 0.0, 0.0, 0.4198], ["C", 0.1667, 0.3333, 0.4198], ["C", 0.3333, 0.6667, 0.4198], ["C", 0.3333, 0.1667, 0.4198], ["C", 0.5, 0.5, 0.4198], ["C", 0.6667, 0.8333, 0.4198], ["C", 0.5, 1.0, 0.4198], ["C", 0.6667, 0.3333, 0.4198], ["C", 0.8333, 0.6667, 0.4198], ["C", 0.8333, 0.1667, 0.4198], ["Si", 1.0, 0.5, 0.3784], ["Si", 0.1667, 0.8333, 0.3784], ["Si", 0.0, 0.0, 0.3784], ["Si", 0.1667, 0.3333, 0.3784], ["Si", 0.3333, 0.6667, 0.3784], ["Si", 0.3333, 0.1667, 0.3784], ["Si", 0.5, 0.5, 0.3784], ["Si", 0.6667, 0.8333, 0.3784], ["Si", 0.5, 1.0, 0.3784], ["Si", 0.6667, 0.3333, 0.3784], ["Si", 0.8333, 0.6667, 0.3784], ["Si", 0.8333, 0.1667, 0.3784], ["C", 0.1667, 0.6667, 0.3647], ["C", 0.3333, 0.0, 0.3647], ["C", 0.1667, 0.1667, 0.3647], ["C", 0.3333, 0.5, 0.3647], ["C", 0.5, 0.8333, 0.3647], ["C", 0.5, 0.3333, 0.3647], ["C", 0.6667, 0.6667, 0.3647], ["C", 0.8333, 0.0, 0.3647], ["C", 0.6667, 0.1667, 0.3647], ["C", 0.8333, 0.5, 0.3647], ["C", 0.0, 0.8333, 0.3647], ["C", 0.0, 0.3333, 0.3647], ["H", 0.1667, 0.6667, 0.3413], ["H", 0.3333, 0.0, 0.3413], ["H", 0.1667, 0.1667, 0.3413], ["H", 0.3333, 0.5, 0.3413], ["H", 0.5, 0.8333, 0.3413], ["H", 0.5, 0.3333, 0.3413], ["H", 0.6667, 0.6667, 0.3413], ["H", 0.8333, 0.0, 0.3413], ["H", 0.6667, 0.1667, 0.3413], ["H", 0.8333, 0.5, 0.3413], ["H", 0.0, 0.8333, 0.3413], ["H", 0.0, 0.3333, 0.3413], ["Si", 0.9971, 0.4998, 0.0], ["Si", 0.1672, 0.8388, 0.0005], ["Si", 0.9996, 0.0011, 0.0002], ["Si", 0.166, 0.3377, 0.9992], ["Si", 0.3352, 0.666, 0.9985], ["Si", 0.3355, 0.1709, 0.0003], ["Si", 0.4973, 0.5004, 0.9992], ["Si", 0.6685, 0.8398, 0.9986], ["Si", 0.4975, 0.001, 0.0007], ["Si", 0.667, 0.3406, 0.9992], ["Si", 0.8373, 0.6708, 0.0006], ["Si", 0.8349, 0.1674, 0.9991], ["C", 0.1673, 0.6688, 0.0121], ["C", 0.3328, 0.0032, 0.0146], ["C", 0.167, 0.1699, 0.0128], ["C", 0.333, 0.501, 0.0139], ["C", 0.5, 0.8345, 0.0131], ["C", 0.5007, 0.3365, 0.0139], ["C", 0.6667, 0.6696, 0.012], ["C", 0.834, 0.0025, 0.0139], ["C", 0.6677, 0.1705, 0.0121], ["C", 0.8334, 0.5025, 0.0143], ["C", 0.0013, 0.8365, 0.0147], ["C", 0.9989, 0.3344, 0.0137], ["Si", 0.167, 0.667, 0.0543], ["Si", 0.3331, 0.0005, 0.0553], ["Si", 0.1668, 0.1674, 0.0545], ["Si", 0.3332, 0.5001, 0.0547], ["Si", 0.4999, 0.8331, 0.0545], ["Si", 0.5002, 0.334, 0.0549], ["Si", 0.6664, 0.6673, 0.0542], ["Si", 0.8333, 0.0004, 0.0548], ["Si", 0.6672, 0.1676, 0.0543], ["Si", 0.8332, 0.5002, 0.0551], ["Si", 0.0003, 0.8339, 0.0553], ["Si", 0.9998, 0.3333, 0.0548], ["C", 0.1667, 0.5, 0.0686], ["C", 0.3333, 0.8333, 0.0686], ["C", 0.1667, 1.0, 0.0686], ["C", 0.3333, 0.3333, 0.0686], ["C", 0.5, 0.6667, 0.0686], ["C", 0.5, 0.1667, 0.0686], ["C", 0.6667, 0.5, 0.0686], ["C", 0.8333, 0.8333, 0.0686], ["C", 0.6667, 1.0, 0.0686], ["C", 0.8333, 0.3333, 0.0686], ["C", 0.0, 0.6667, 0.0686], ["C", 0.0, 0.1667, 0.0686], ["Si", 0.1667, 0.5, 0.1099], ["Si", 0.3333, 0.8333, 0.1099], ["Si", 0.1667, 1.0, 0.1099], ["Si", 0.3333, 0.3333, 0.1099], ["Si", 0.5, 0.6667, 0.1099], ["Si", 0.5, 0.1667, 0.1099], ["Si", 0.6667, 0.5, 0.1099], ["Si", 0.8333, 0.8333, 0.1099], ["Si", 0.6667, 1.0, 0.1099], ["Si", 0.8333, 0.3333, 0.1099], ["Si", 0.0, 0.6667, 0.1099], ["Si", 0.0, 0.1667, 0.1099], ["C", 0.1667, 0.6667, 0.1237], ["C", 0.3333, 0.0, 0.1237], ["C", 0.1667, 0.1667, 0.1237], ["C", 0.3333, 0.5, 0.1237], ["C", 0.5, 0.8333, 0.1237], ["C", 0.5, 0.3333, 0.1237], ["C", 0.6667, 0.6667, 0.1237], ["C", 0.8333, 0.0, 0.1237], ["C", 0.6667, 0.1667, 0.1237], ["C", 0.8333, 0.5, 0.1237], ["C", 0.0, 0.8333, 0.1237], ["C", 0.0, 0.3333, 0.1237], ["Si", 0.1667, 0.6667, 0.1649], ["Si", 0.3333, 0.0, 0.1649], ["Si", 0.1667, 0.1667, 0.1649], ["Si", 0.3333, 0.5, 0.1649], ["Si", 0.5, 0.8333, 0.1649], ["Si", 0.5, 0.3333, 0.1649], ["Si", 0.6667, 0.6667, 0.1649], ["Si", 0.8333, 0.0, 0.1649], ["Si", 0.6667, 0.1667, 0.1649], ["Si", 0.8333, 0.5, 0.1649], ["Si", 0.0, 0.8333, 0.1649], ["Si", 0.0, 0.3333, 0.1649], ["C", 1.0, 0.5, 0.1785], ["C", 0.1667, 0.8333, 0.1785], ["C", 0.0, 0.0, 0.1785], ["C", 0.1667, 0.3333, 0.1785], ["C", 0.3333, 0.6667, 0.1785], ["C", 0.3333, 0.1667, 0.1785], ["C", 0.5, 0.5, 0.1785], ["C", 0.6667, 0.8333, 0.1785], ["C", 0.5, 1.0, 0.1785], ["C", 0.6667, 0.3333, 0.1785], ["C", 0.8333, 0.6667, 0.1785], ["C", 0.8333, 0.1667, 0.1785], ["Si", 1.0, 0.5, 0.2199], ["Si", 0.1667, 0.8333, 0.2199], ["Si", 0.0, 0.0, 0.2199], ["Si", 0.1667, 0.3333, 0.2199], ["Si", 0.3333, 0.6667, 0.2199], ["Si", 0.3333, 0.1667, 0.2199], ["Si", 0.5, 0.5, 0.2199], ["Si", 0.6667, 0.8333, 0.2199], ["Si", 0.5, 1.0, 0.2199], ["Si", 0.6667, 0.3333, 0.2199], ["Si", 0.8333, 0.6667, 0.2199], ["Si", 0.8333, 0.1667, 0.2199], ["C", 0.1667, 0.6667, 0.2337], ["C", 0.3333, 0.0, 0.2337], ["C", 0.1667, 0.1667, 0.2337], ["C", 0.3333, 0.5, 0.2337], ["C", 0.5, 0.8333, 0.2337], ["C", 0.5, 0.3333, 0.2337], ["C", 0.6667, 0.6667, 0.2337], ["C", 0.8333, 0.0, 0.2337], ["C", 0.6667, 0.1667, 0.2337], ["C", 0.8333, 0.5, 0.2337], ["C", 0.0, 0.8333, 0.2337], ["C", 0.0, 0.3333, 0.2337], ["H", 0.1667, 0.6667, 0.257], ["H", 0.3333, 0.0, 0.257], ["H", 0.1667, 0.1667, 0.257], ["H", 0.3333, 0.5, 0.257], ["H", 0.5, 0.8333, 0.257], ["H", 0.5, 0.3333, 0.257], ["H", 0.6667, 0.6667, 0.257], ["H", 0.8333, 0.0, 0.257], ["H", 0.6667, 0.1667, 0.257], ["H", 0.8333, 0.5, 0.257], ["H", 0.0, 0.8333, 0.257], ["H", 0.0, 0.3333, 0.257], ["O", 0.5046, 0.8659, 0.8609], ["O", 0.6354, 0.5439, 0.7745], ["O", 0.0725, 0.8155, 0.7688], ["Ti", 0.9453, 0.4017, 0.7762], ["Ta", 0.2284, 0.9538, 0.7889], ["Ti", 0.6013, 0.1053, 0.767], ["O", 0.8488, 0.7356, 0.8079], ["O", 0.1981, 0.6737, 0.6766], ["Ti", 0.8591, 0.2346, 0.7189], ["O", 0.871, 0.0115, 0.69], ["O", 0.0584, 0.6169, 0.8384], ["O", 0.3731, 0.0418, 0.8675], ["Ti", 0.2912, 0.5441, 0.7607], ["Ti", 0.6415, 0.7816, 0.781], ["O", 0.4811, 0.1753, 0.9182], ["O", 0.341, 0.6506, 0.9633], ["O", 0.1569, 0.9131, 0.8274], ["Ti", 0.9634, 0.7181, 0.8367], ["O", 0.6801, 0.9646, 0.7902], ["O", 0.3495, 0.1739, 0.9643], ["O", 0.1665, 0.9709, 0.9143], ["O", 0.9855, 0.823, 0.8696], ["O", 0.66, 0.3108, 0.6338], ["O", 0.679, 0.8659, 0.9633], ["Ti", 0.7935, 0.6876, 0.8904], ["O", 0.989, 0.0829, 0.7918], ["O", 0.1521, 0.4701, 0.918], ["Ta", 0.3443, 0.0096, 0.9388], ["Ti", 0.6689, 0.1699, 0.6553], ["Ti", 0.8505, 0.6697, 0.7699], ["O", 0.1487, 0.1375, 0.866], ["O", 0.0107, 0.0198, 0.6349], ["O", 0.2064, 0.5456, 0.7271], ["O", 0.7334, 0.2673, 0.6903], ["O", 0.4802, 0.4857, 0.9636], ["O", 0.8457, 0.1642, 0.9629], ["Ti", 0.9932, 0.3401, 0.9363], ["Ti", 0.1861, 0.5012, 0.6893], ["Ti", 0.5214, 0.5572, 0.6762], ["O", 0.5965, 0.9905, 0.6777], ["O", 0.6688, 0.3682, 0.9637], ["O", 0.9919, 0.9858, 0.9647], ["Ti", 0.6257, 0.54, 0.8263], ["O", 0.8569, 0.651, 0.7281], ["Ta", 0.4853, 0.6729, 0.8642], ["O", 0.6734, 0.509, 0.9151], ["O", 0.5087, 0.3459, 0.8118], ["O", 0.8898, 0.5301, 0.7845], ["O", 0.8627, 0.6776, 0.9653], ["O", 0.3307, 0.4597, 0.6851], ["O", 0.8511, 0.8584, 0.9183], ["O", 0.8947, 0.5397, 0.6825], ["O", 0.4235, 0.6313, 0.9023], ["Ti", 0.3908, 0.8333, 0.6634], ["O", 0.6826, 0.8487, 0.6335], ["O", 0.1564, 0.541, 0.786], ["O", 0.6631, 0.0123, 0.9104], ["Ti", 0.0425, 0.1686, 0.6632], ["O", 0.8603, 0.3755, 0.9172], ["O", 0.2638, 0.1351, 0.7764], ["O", 0.6946, 0.0863, 0.7355], ["O", 0.0175, 0.3111, 0.6887], ["O", 0.0268, 0.8451, 0.6848], ["Ti", 0.1286, 0.498, 0.8319], ["O", 0.1744, 0.1467, 0.6809], ["Ti", 0.4973, 0.3546, 0.9342], ["O", 0.9459, 0.6763, 0.9161], ["Ti", 0.3227, 0.5131, 0.935], ["Ti", 0.0106, 0.6677, 0.6558], ["O", 0.4708, 0.7026, 0.7617], ["O", 0.3057, 0.3767, 0.7631], ["O", 0.956, 0.1684, 0.9126], ["O", 0.7818, 0.5776, 0.8538], ["O", 0.9895, 0.3237, 0.81], ["Ti", 0.8532, 0.1197, 0.8085], ["Ti", 0.7847, 0.9971, 0.9338], ["O", 0.866, 0.6734, 0.6339], ["O", 0.7174, 0.7393, 0.691], ["O", 0.8584, 0.0909, 0.8469], ["O", 0.517, 0.5195, 0.6369], ["Ti", 0.2109, 0.0091, 0.6623], ["O", 0.7593, 0.2276, 0.7892], ["O", 0.4077, 0.9684, 0.7804], ["O", 0.3581, 0.3649, 0.9174], ["O", 0.1702, 0.8624, 0.9646], ["O", 0.3645, 0.8797, 0.913], ["O", 0.476, 0.9974, 0.9656], ["O", 0.1443, 0.3159, 0.6352], ["O", 0.501, 0.0056, 0.6324], ["Ti", 0.9941, 0.8479, 0.9389], ["O", 0.5524, 0.2452, 0.7563], ["O", 0.9993, 0.2658, 0.7498], ["O", 0.7936, 0.8156, 0.7539], ["O", 0.164, 0.8421, 0.6335], ["O", 0.5956, 0.4555, 0.6964], ["Ti", 0.7598, 0.4572, 0.7083], ["O", 0.6909, 0.7583, 0.8743], ["Ti", 0.4778, 0.348, 0.7745], ["Ti", 0.8314, 0.5033, 0.937], ["Ti", 0.0097, 0.1884, 0.8733], ["O", 0.5871, 0.6927, 0.8171], ["O", 0.0134, 0.5265, 0.6328], ["Ti", 0.6853, 0.8826, 0.6721], ["O", 0.3511, 0.7111, 0.6318], ["O", 0.0789, 0.3694, 0.8628], ["O", 0.4894, 0.7313, 0.6792], ["O", 0.9755, 0.4823, 0.9644], ["O", 0.8597, 0.389, 0.7365], ["O", 0.3211, 0.1431, 0.6337], ["O", 0.5028, 0.5007, 0.8552], ["Ta", 0.8991, 0.852, 0.7131], ["Ti", 0.4978, 0.986, 0.8865], ["O", 0.3174, 0.596, 0.8388], ["Ti", 0.186, 0.9942, 0.8711], ["Ti", 0.1036, 0.1683, 0.7608], ["O", 0.8205, 0.1655, 0.6353], ["O", 0.0421, 0.029, 0.7336], ["O", 0.3344, 0.9679, 0.6792], ["O", 0.159, 0.3506, 0.9637]]}, "structure_after_r2scan": {"lattice_angstrom": [[9.228, 5.328, 0.0], [-9.228, 5.328, 0.0], [0.0, 0.0, 45.803]], "sites_fractional": [["Si", 0.0021, 0.5021, 0.5973], ["Si", 0.1665, 0.8338, 0.597], ["Si", 0.0016, 0.0015, 0.5987], ["Si", 0.1638, 0.3298, 0.5999], ["Si", 0.3358, 0.6722, 0.5974], ["Si", 0.3316, 0.1623, 0.5988], ["Si", 0.5019, 0.5015, 0.6007], ["Si", 0.6694, 0.8346, 0.5979], ["Si", 0.499, 0.9984, 0.5966], ["Si", 0.6656, 0.3298, 0.5985], ["Si", 0.8365, 0.6659, 0.5985], ["Si", 0.8318, 0.1658, 0.5983], ["C", 0.1678, 0.6682, 0.5836], ["C", 0.3329, 0.9985, 0.5838], ["C", 0.1677, 0.1671, 0.5848], ["C", 0.3329, 0.4997, 0.5869], ["C", 0.5037, 0.8344, 0.5836], ["C", 0.4991, 0.3332, 0.5863], ["C", 0.6682, 0.666, 0.5857], ["C", 0.8354, 0.0016, 0.5849], ["C", 0.6667, 0.1655, 0.5839], ["C", 0.8321, 0.4978, 0.5847], ["C", 0.9999, 0.8345, 0.5846], ["C", 0.9996, 0.3329, 0.5854], ["Si", 0.1669, 0.6671, 0.5429], ["Si", 0.3329, 0.9995, 0.543], ["Si", 0.1668, 0.1668, 0.5437], ["Si", 0.3331, 0.4994, 0.5443], ["Si", 0.5009, 0.8336, 0.5429], ["Si", 0.4996, 0.3335, 0.5441], ["Si", 0.6668, 0.6661, 0.5439], ["Si", 0.8338, 0.0005, 0.5435], ["Si", 0.6669, 0.1665, 0.5431], ["Si", 0.8327, 0.4993, 0.5435], ["Si", 0.9998, 0.8337, 0.5434], ["Si", 0.9998, 0.3329, 0.5437], ["C", 0.1667, 0.5, 0.5297], ["C", 0.3333, 0.8333, 0.5297], ["C", 0.1667, 1.0, 0.5297], ["C", 0.3333, 0.3333, 0.5297], ["C", 0.5, 0.6667, 0.5297], ["C", 0.5, 0.1667, 0.5297], ["C", 0.6667, 0.5, 0.5297], ["C", 0.8333, 0.8333, 0.5297], ["C", 0.6667, 1.0, 0.5297], ["C", 0.8333, 0.3333, 0.5297], ["C", 0.0, 0.6667, 0.5297], ["C", 0.0, 0.1667, 0.5297], ["Si", 0.1667, 0.5, 0.4884], ["Si", 0.3333, 0.8333, 0.4884], ["Si", 0.1667, 1.0, 0.4884], ["Si", 0.3333, 0.3333, 0.4884], ["Si", 0.5, 0.6667, 0.4884], ["Si", 0.5, 0.1667, 0.4884], ["Si", 0.6667, 0.5, 0.4884], ["Si", 0.8333, 0.8333, 0.4884], ["Si", 0.6667, 1.0, 0.4884], ["Si", 0.8333, 0.3333, 0.4884], ["Si", 0.0, 0.6667, 0.4884], ["Si", 0.0, 0.1667, 0.4884], ["C", 0.1667, 0.6667, 0.4746], ["C", 0.3333, 0.0, 0.4746], ["C", 0.1667, 0.1667, 0.4746], ["C", 0.3333, 0.5, 0.4746], ["C", 0.5, 0.8333, 0.4746], ["C", 0.5, 0.3333, 0.4746], ["C", 0.6667, 0.6667, 0.4746], ["C", 0.8333, 0.0, 0.4746], ["C", 0.6667, 0.1667, 0.4746], ["C", 0.8333, 0.5, 0.4746], ["C", 0.0, 0.8333, 0.4746], ["C", 0.0, 0.3333, 0.4746], ["Si", 0.1667, 0.6667, 0.4334], ["Si", 0.3333, 0.0, 0.4334], ["Si", 0.1667, 0.1667, 0.4334], ["Si", 0.3333, 0.5, 0.4334], ["Si", 0.5, 0.8333, 0.4334], ["Si", 0.5, 0.3333, 0.4334], ["Si", 0.6667, 0.6667, 0.4334], ["Si", 0.8333, 0.0, 0.4334], ["Si", 0.6667, 0.1667, 0.4334], ["Si", 0.8333, 0.5, 0.4334], ["Si", 0.0, 0.8333, 0.4334], ["Si", 0.0, 0.3333, 0.4334], ["C", 1.0, 0.5, 0.4198], ["C", 0.1667, 0.8333, 0.4198], ["C", 0.0, 0.0, 0.4198], ["C", 0.1667, 0.3333, 0.4198], ["C", 0.3333, 0.6667, 0.4198], ["C", 0.3333, 0.1667, 0.4198], ["C", 0.5, 0.5, 0.4198], ["C", 0.6667, 0.8333, 0.4198], ["C", 0.5, 1.0, 0.4198], ["C", 0.6667, 0.3333, 0.4198], ["C", 0.8333, 0.6667, 0.4198], ["C", 0.8333, 0.1667, 0.4198], ["Si", 1.0, 0.5, 0.3784], ["Si", 0.1667, 0.8333, 0.3784], ["Si", 0.0, 0.0, 0.3784], ["Si", 0.1667, 0.3333, 0.3784], ["Si", 0.3333, 0.6667, 0.3784], ["Si", 0.3333, 0.1667, 0.3784], ["Si", 0.5, 0.5, 0.3784], ["Si", 0.6667, 0.8333, 0.3784], ["Si", 0.5, 1.0, 0.3784], ["Si", 0.6667, 0.3333, 0.3784], ["Si", 0.8333, 0.6667, 0.3784], ["Si", 0.8333, 0.1667, 0.3784], ["C", 0.1667, 0.6667, 0.3647], ["C", 0.3333, 0.0, 0.3647], ["C", 0.1667, 0.1667, 0.3647], ["C", 0.3333, 0.5, 0.3647], ["C", 0.5, 0.8333, 0.3647], ["C", 0.5, 0.3333, 0.3647], ["C", 0.6667, 0.6667, 0.3647], ["C", 0.8333, 0.0, 0.3647], ["C", 0.6667, 0.1667, 0.3647], ["C", 0.8333, 0.5, 0.3647], ["C", 0.0, 0.8333, 0.3647], ["C", 0.0, 0.3333, 0.3647], ["H", 0.1667, 0.6667, 0.3413], ["H", 0.3333, 0.0, 0.3413], ["H", 0.1667, 0.1667, 0.3413], ["H", 0.3333, 0.5, 0.3413], ["H", 0.5, 0.8333, 0.3413], ["H", 0.5, 0.3333, 0.3413], ["H", 0.6667, 0.6667, 0.3413], ["H", 0.8333, 0.0, 0.3413], ["H", 0.6667, 0.1667, 0.3413], ["H", 0.8333, 0.5, 0.3413], ["H", 0.0, 0.8333, 0.3413], ["H", 0.0, 0.3333, 0.3413], ["Si", 0.9958, 0.4965, 0.0003], ["Si", 0.1663, 0.8363, 0.0008], ["Si", 0.9975, 0.9973, 0.0], ["Si", 0.1647, 0.3345, 0.9998], ["Si", 0.3343, 0.6636, 0.999], ["Si", 0.3345, 0.1677, 0.0004], ["Si", 0.4963, 0.4976, 0.9997], ["Si", 0.6673, 0.8363, 0.9991], ["Si", 0.4966, 0.9984, 0.0008], ["Si", 0.6658, 0.3374, 0.9998], ["Si", 0.8366, 0.6677, 0.0009], ["Si", 0.8337, 0.1639, 0.9993], ["C", 0.1661, 0.6664, 0.012], ["C", 0.3323, 0.0008, 0.0147], ["C", 0.1656, 0.1666, 0.0125], ["C", 0.332, 0.4985, 0.0141], ["C", 0.4992, 0.8323, 0.0132], ["C", 0.4993, 0.3338, 0.014], ["C", 0.6661, 0.6668, 0.012], ["C", 0.8331, 0.9996, 0.0139], ["C", 0.6668, 0.1677, 0.0121], ["C", 0.8326, 0.4999, 0.0144], ["C", 0.0003, 0.8341, 0.0147], ["C", 0.9978, 0.3316, 0.0138], ["Si", 0.1666, 0.6665, 0.0544], ["Si", 0.3329, 0.0002, 0.0553], ["Si", 0.1664, 0.1666, 0.0545], ["Si", 0.333, 0.4996, 0.0549], ["Si", 0.4998, 0.8327, 0.0546], ["Si", 0.4998, 0.3334, 0.055], ["Si", 0.6663, 0.6667, 0.0543], ["Si", 0.8332, 0.9999, 0.0549], ["Si", 0.667, 0.1671, 0.0544], ["Si", 0.833, 0.4997, 0.0552], ["Si", 0.0001, 0.8336, 0.0553], ["Si", 0.9994, 0.3327, 0.0549], ["C", 0.1667, 0.5, 0.0686], ["C", 0.3333, 0.8333, 0.0686], ["C", 0.1667, 1.0, 0.0686], ["C", 0.3333, 0.3333, 0.0686], ["C", 0.5, 0.6667, 0.0686], ["C", 0.5, 0.1667, 0.0686], ["C", 0.6667, 0.5, 0.0686], ["C", 0.8333, 0.8333, 0.0686], ["C", 0.6667, 1.0, 0.0686], ["C", 0.8333, 0.3333, 0.0686], ["C", 0.0, 0.6667, 0.0686], ["C", 0.0, 0.1667, 0.0686], ["Si", 0.1667, 0.5, 0.1099], ["Si", 0.3333, 0.8333, 0.1099], ["Si", 0.1667, 1.0, 0.1099], ["Si", 0.3333, 0.3333, 0.1099], ["Si", 0.5, 0.6667, 0.1099], ["Si", 0.5, 0.1667, 0.1099], ["Si", 0.6667, 0.5, 0.1099], ["Si", 0.8333, 0.8333, 0.1099], ["Si", 0.6667, 1.0, 0.1099], ["Si", 0.8333, 0.3333, 0.1099], ["Si", 0.0, 0.6667, 0.1099], ["Si", 0.0, 0.1667, 0.1099], ["C", 0.1667, 0.6667, 0.1237], ["C", 0.3333, 0.0, 0.1237], ["C", 0.1667, 0.1667, 0.1237], ["C", 0.3333, 0.5, 0.1237], ["C", 0.5, 0.8333, 0.1237], ["C", 0.5, 0.3333, 0.1237], ["C", 0.6667, 0.6667, 0.1237], ["C", 0.8333, 0.0, 0.1237], ["C", 0.6667, 0.1667, 0.1237], ["C", 0.8333, 0.5, 0.1237], ["C", 0.0, 0.8333, 0.1237], ["C", 0.0, 0.3333, 0.1237], ["Si", 0.1667, 0.6667, 0.1649], ["Si", 0.3333, 0.0, 0.1649], ["Si", 0.1667, 0.1667, 0.1649], ["Si", 0.3333, 0.5, 0.1649], ["Si", 0.5, 0.8333, 0.1649], ["Si", 0.5, 0.3333, 0.1649], ["Si", 0.6667, 0.6667, 0.1649], ["Si", 0.8333, 0.0, 0.1649], ["Si", 0.6667, 0.1667, 0.1649], ["Si", 0.8333, 0.5, 0.1649], ["Si", 0.0, 0.8333, 0.1649], ["Si", 0.0, 0.3333, 0.1649], ["C", 1.0, 0.5, 0.1785], ["C", 0.1667, 0.8333, 0.1785], ["C", 0.0, 0.0, 0.1785], ["C", 0.1667, 0.3333, 0.1785], ["C", 0.3333, 0.6667, 0.1785], ["C", 0.3333, 0.1667, 0.1785], ["C", 0.5, 0.5, 0.1785], ["C", 0.6667, 0.8333, 0.1785], ["C", 0.5, 1.0, 0.1785], ["C", 0.6667, 0.3333, 0.1785], ["C", 0.8333, 0.6667, 0.1785], ["C", 0.8333, 0.1667, 0.1785], ["Si", 1.0, 0.5, 0.2199], ["Si", 0.1667, 0.8333, 0.2199], ["Si", 0.0, 0.0, 0.2199], ["Si", 0.1667, 0.3333, 0.2199], ["Si", 0.3333, 0.6667, 0.2199], ["Si", 0.3333, 0.1667, 0.2199], ["Si", 0.5, 0.5, 0.2199], ["Si", 0.6667, 0.8333, 0.2199], ["Si", 0.5, 1.0, 0.2199], ["Si", 0.6667, 0.3333, 0.2199], ["Si", 0.8333, 0.6667, 0.2199], ["Si", 0.8333, 0.1667, 0.2199], ["C", 0.1667, 0.6667, 0.2337], ["C", 0.3333, 0.0, 0.2337], ["C", 0.1667, 0.1667, 0.2337], ["C", 0.3333, 0.5, 0.2337], ["C", 0.5, 0.8333, 0.2337], ["C", 0.5, 0.3333, 0.2337], ["C", 0.6667, 0.6667, 0.2337], ["C", 0.8333, 0.0, 0.2337], ["C", 0.6667, 0.1667, 0.2337], ["C", 0.8333, 0.5, 0.2337], ["C", 0.0, 0.8333, 0.2337], ["C", 0.0, 0.3333, 0.2337], ["H", 0.1667, 0.6667, 0.257], ["H", 0.3333, 0.0, 0.257], ["H", 0.1667, 0.1667, 0.257], ["H", 0.3333, 0.5, 0.257], ["H", 0.5, 0.8333, 0.257], ["H", 0.5, 0.3333, 0.257], ["H", 0.6667, 0.6667, 0.257], ["H", 0.8333, 0.0, 0.257], ["H", 0.6667, 0.1667, 0.257], ["H", 0.8333, 0.5, 0.257], ["H", 0.0, 0.8333, 0.257], ["H", 0.0, 0.3333, 0.257], ["O", 0.4989, 0.8414, 0.8612], ["O", 0.6362, 0.513, 0.769], ["O", 0.0761, 0.7815, 0.7675], ["Ti", 0.9388, 0.3666, 0.7772], ["Ta", 0.2273, 0.9235, 0.788], ["Ti", 0.5929, 0.0855, 0.7644], ["O", 0.8518, 0.7207, 0.8046], ["O", 0.2006, 0.6606, 0.6782], ["Ti", 0.8557, 0.2141, 0.7186], ["O", 0.8678, 0.9951, 0.6899], ["O", 0.0482, 0.5924, 0.8387], ["O", 0.3713, 0.0189, 0.8678], ["Ti", 0.2918, 0.5199, 0.7623], ["Ti", 0.6512, 0.7379, 0.7839], ["O", 0.4774, 0.1704, 0.9182], ["O", 0.3389, 0.6458, 0.9637], ["O", 0.1549, 0.8864, 0.8265], ["Ti", 0.9513, 0.6924, 0.8355], ["O", 0.6925, 0.9137, 0.7965], ["O", 0.3488, 0.1683, 0.9643], ["O", 0.1641, 0.9532, 0.9136], ["O", 0.9795, 0.8014, 0.8682], ["O", 0.6616, 0.3052, 0.6341], ["O", 0.6776, 0.8579, 0.9635], ["Ti", 0.7922, 0.6711, 0.8913], ["O", 0.9974, 0.0713, 0.7937], ["O", 0.1481, 0.4631, 0.9186], ["Ta", 0.3445, 0.0035, 0.9386], ["Ti", 0.6646, 0.1583, 0.6544], ["Ti", 0.8586, 0.6406, 0.7684], ["O", 0.1513, 0.1161, 0.866], ["O", 0.0081, 0.0107, 0.6348], ["O", 0.2113, 0.53, 0.7287], ["O", 0.7279, 0.2474, 0.6908], ["O", 0.4773, 0.4809, 0.9639], ["O", 0.8455, 0.1569, 0.9632], ["Ti", 0.9906, 0.3297, 0.9366], ["Ti", 0.1866, 0.4891, 0.6905], ["Ti", 0.5183, 0.5423, 0.676], ["O", 0.5928, 0.976, 0.6775], ["O", 0.6662, 0.3634, 0.9641], ["O", 0.9856, 0.9774, 0.9642], ["Ti", 0.5894, 0.4805, 0.8347], ["O", 0.8589, 0.6329, 0.7268], ["Ta", 0.4749, 0.6488, 0.8658], ["O", 0.6721, 0.4999, 0.9155], ["O", 0.4977, 0.3164, 0.8106], ["O", 0.8836, 0.4983, 0.7853], ["O", 0.8632, 0.6719, 0.9654], ["O", 0.3286, 0.444, 0.6858], ["O", 0.851, 0.848, 0.9174], ["O", 0.8935, 0.5215, 0.682], ["O", 0.4173, 0.6208, 0.9037], ["Ti", 0.3877, 0.82, 0.6641], ["O", 0.6806, 0.8414, 0.6335], ["O", 0.1486, 0.5031, 0.7872], ["O", 0.6659, 0.9992, 0.9102], ["Ti", 0.0402, 0.1577, 0.6628], ["O", 0.8538, 0.3614, 0.9179], ["O", 0.2534, 0.0993, 0.7751], ["O", 0.6917, 0.0592, 0.735], ["O", 0.0162, 0.2983, 0.6897], ["O", 0.0226, 0.828, 0.6844], ["Ti", 0.1203, 0.4736, 0.8328], ["O", 0.169, 0.1326, 0.6812], ["Ti", 0.4919, 0.3458, 0.9352], ["O", 0.9447, 0.6648, 0.9163], ["Ti", 0.3168, 0.5035, 0.937], ["Ti", 0.0013, 0.6585, 0.6555], ["O", 0.4731, 0.6691, 0.766], ["O", 0.3024, 0.3492, 0.7628], ["O", 0.9605, 0.1575, 0.9139], ["O", 0.7735, 0.5539, 0.8543], ["O", 0.9684, 0.2984, 0.8131], ["Ti", 0.8492, 0.0861, 0.8107], ["Ti", 0.7876, 0.9859, 0.9346], ["O", 0.8595, 0.6652, 0.6341], ["O", 0.7118, 0.7224, 0.6911], ["O", 0.8613, 0.0662, 0.8493], ["O", 0.5139, 0.5116, 0.6368], ["Ti", 0.209, 0.9988, 0.6619], ["O", 0.7479, 0.1821, 0.7885], ["O", 0.4104, 0.9438, 0.7798], ["O", 0.3505, 0.3545, 0.919], ["O", 0.1689, 0.86, 0.9647], ["O", 0.3686, 0.8699, 0.9143], ["O", 0.475, 0.993, 0.9656], ["O", 0.1426, 0.3076, 0.6356], ["O", 0.5, 0.001, 0.6324], ["Ti", 0.9939, 0.8376, 0.9393], ["O", 0.5473, 0.2232, 0.7538], ["O", 0.9932, 0.2431, 0.7508], ["O", 0.7909, 0.7884, 0.7534], ["O", 0.1592, 0.833, 0.6335], ["O", 0.5954, 0.44, 0.6954], ["Ti", 0.7556, 0.4346, 0.7071], ["O", 0.6779, 0.7282, 0.8743], ["Ti", 0.4805, 0.3331, 0.7724], ["Ti", 0.8301, 0.492, 0.9379], ["Ti", 0.0134, 0.1675, 0.8748], ["O", 0.5766, 0.6321, 0.8196], ["O", 0.0141, 0.5237, 0.6326], ["Ti", 0.6819, 0.869, 0.6722], ["O", 0.3489, 0.7048, 0.6321], ["O", 0.0788, 0.347, 0.8639], ["O", 0.4864, 0.717, 0.6798], ["O", 0.9727, 0.4751, 0.9646], ["O", 0.8536, 0.3652, 0.7367], ["O", 0.3194, 0.1351, 0.6339], ["O", 0.4692, 0.4534, 0.8623], ["Ta", 0.8928, 0.831, 0.7129], ["Ti", 0.4989, 0.9656, 0.8869], ["O", 0.311, 0.5724, 0.8391], ["Ti", 0.1833, 0.9694, 0.8703], ["Ti", 0.1027, 0.1454, 0.7613], ["O", 0.8188, 0.1587, 0.6352], ["O", 0.0338, 0.0067, 0.7342], ["O", 0.3301, 0.9553, 0.6792], ["O", 0.1571, 0.3454, 0.9641]]}, "definitions": "The barrier for holes is the channel's valence edge less the insulator's, and that for electrons is the insulator's conduction edge less the channel's. By our own rule, the glass's valence edge passes over one filled level for every 20 anions, which in oxides usually puts it 0.2 to 0.7 eV under the highest, and with nitrogen can put it further. Its conduction edge passes over up to as many empty levels that are spread over fewer than ten atoms.", "run_times": ["r²SCAN and HSE06 on the channel's crystal (8 atoms): 8 s on 16 vCPUs (Intel Xeon).", "melt, quench and vibrations of the glass with PET-MAD, 6 runs (107 atoms): 2,342 to 2,543 s each on 4 vCPUs (AMD EPYC).", "r²SCAN relaxation of the glass in the DFT code, 6 runs (107 atoms): 296 to 766 s each on 16 vCPUs (AMD EPYC).", "levels of the glass in the DFT code, once with HSE06 and twice with dielectric-dependent PBE0, 6 runs (107 atoms): 340 to 568 s each on 16 vCPUs (AMD EPYC, Intel Xeon).", "melt and quench of the insulator on the channel with PET-MAD, 10 runs (287 atoms): 739 to 6,506 s each on 16 vCPUs (AMD EPYC, Intel Xeon).", "r²SCAN relaxation of the stack in the DFT code, 10 runs (383 atoms): 251 to 611 s each on 16 vCPUs (Intel Xeon)."]}